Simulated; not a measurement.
{"formula": "CeFe2Br8", "space_group": "C2/m", "property": "magnetic ground state among collinear orders", "method": {"name": "r²SCAN+U+rVV10 (U = 2.5 eV on Fe)", "program": "dft", "known_error": "On oxides and halides with a U in our tests, it told rightly whether a magnet has a net moment or is an antiferromagnet in 158 of 184, missed measured ordered moments by 0.3 μB on average, and gave an order to 10 of 11 that really have none."}, "notes": ["The moments are spins alone, and a site's is that within a sphere whose radius is about 0.4 of its atom's shortest bond.", "A label such as Br2 counts that element's sites, in the structure's order.", "r²SCAN leaves the 4f electron of trivalent Ce at the Fermi level, which can make an insulator a metal. A partly filled 4f shell has several states in r²SCAN, and a calculation can end in one that is up to 0.1 eV per atom above the lowest.", "Beside the open 4f shell of trivalent Ce, Eu or Yb, the gap in r²SCAN+U+rVV10 usually opens at the 4f levels, and was 4 to 8 times too narrow in our tests on five oxides.", "The moment on Ce is the spin alone, without the orbital moment, which opposes the spin and is usually larger."], "caution": "Some of these results are doubtful; see the notes after them.", "values": {"magnetic_order": "antiferromagnetic", "kind_of_order_is_decided_in_this_method": true, "net_moment_μB_per_formula_unit": 0.0, "site_moments_μB": {"Ce": [0.33, -0.33], "Fe": [3.54, -3.54], "Br2": [0.08, -0.08], "Br3": [0.05, -0.05]}, "list_of_orders": [{"order": "the ground state's order (spins opposed in none of the Fe–Fe pairs at 4.67 Å, all at 5.19 Å and all of the Ce–Fe pairs at 3.52 Å)", "energy_meV_per_magnetic_atom": -3.9}, {"order": "spins opposed in all of the Fe–Fe pairs at 4.67 Å, none at 5.19 Å and all of the Ce–Fe pairs at 3.52 Å", "energy_meV_per_magnetic_atom": -3.4}, {"order": "spins opposed in half of the Fe–Fe pairs at 4.67 Å, all at 5.19 Å and all of the Ce–Fe pairs at 3.52 Å", "energy_meV_per_magnetic_atom": -3.0}, {"order": "parallel spins", "energy_meV_per_magnetic_atom": 0}]}, "structure": {"cell": {"a": 13.714, "b": 7.885, "c": 6.492, "beta": 91.27}, "sites": [["Ce", "2a", 0, 0, 0], ["Fe", "4i", 0.1812, 0, 0.6243], ["Br", "4i", 0.1748, 0, 0.2419], ["Br", "4i", 0.342, 0, 0.745], ["Br", "8j", 0.0834, 0.2451, 0.7443]], "relaxed_in": "r²SCAN+U+rVV10 (U = 2.5 eV on Fe)", "starting_structure": "a calculated one from the Alexandria database"}, "ground_state": {"method": "r²SCAN+U+rVV10", "program": "dft", "energy_above_hull_meV_per_atom": 106}, "notes_on_the_results": {"notes": ["By their coarse meshes of k-points, the list's energies can be several meV off.", "The crystal's relaxation moved far from the starting structure.", "Spins are parallel out to 4.67 Å, and opposed in all of the Fe–Fe pairs at 5.19 Å and in all at 6.49 Å.", "This is the lowest state found from 18 collinear starts. The list's distances and energies, per Fe, are from rougher runs with fewer k-points, on the structure relaxed from parallel spins. With the full k-points, and relaxed only where that promised a gain, this state lies 3.9 meV per Fe below parallel spins. Relaxing this order promised next to no gain, so its structure is the one to which the parallel start relaxed. The list leaves out further states, from −1.8 up.", "The electrons with a U may settle in several states, and this is the lowest that a search found in this cell."]}}